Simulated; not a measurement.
{"formula": "NiRhSe4", "space_group": "P2/m", "property": "magnetic ground state among collinear orders", "method": {"name": "r²SCAN+rVV10", "program": "dft", "known_error": "On metals of V to Ni other than oxides and halides in our tests, it told rightly whether a magnet has a net moment or is an antiferromagnet in 82 of 96, made strong magnets' net moments 14% too large on average, and gave moments to 13 of 22 that have no magnetic order. Its competing phases and elements may have used any of our builds. Put on one zero, their energies agreed within 0.13 meV per atom in nine of ten, but about one magnetic run in fifty ended in another state."}, "values": {"magnetic_order": "none", "kind_of_order_is_decided_in_this_method": true, "net_moment_μB_per_formula_unit": 0.0}, "structure": {"cell": {"a": 4.977, "b": 3.622, "c": 6.228, "beta": 90.57}, "sites": [["Ni", "1a", 0, 0, 0], ["Rh", "1f", 0, 0.5, 0.5], ["Se", "2m", 0.2617, 0, 0.332], ["Se", "2n", 0.2406, 0.5, 0.846]], "relaxed_in": "r²SCAN+rVV10", "starting_structure": "a calculated one from the Alexandria database"}, "ground_state": {"method": "r²SCAN+rVV10", "program": "dft", "energy_above_hull_meV_per_atom": 26}, "notes_on_the_results": {"notes": ["No lower state came from starting with parallel or opposed spins."]}}